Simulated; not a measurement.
{"formula": "C15H10ClNO4S", "space_group": "P-1", "property": "spin–orbit splittings at the band edges", "method": {"name": "r²SCAN with spin–orbit coupling", "program": "dft", "known_error": "In our tests on 11 semiconductors with no atom heavier than tellurium, r²SCAN's split-off energies were typically 5% under the measured ones (in Carrier and Wei, arXiv:cond-mat/0403409), while its gaps are usually too narrow, and its spin splittings have had only one test against measurement (Sakano et al., arXiv:1205.3005)."}, "notes": ["The bands, and so the gap, were made self-consistent with spin–orbit coupling, with no atom moved.", "The crystal has an inversion, which with time reversal keeps every level twofold, so no band's spins are split.", "Coordinates of k are in the reciprocal axes of the conventional cell."], "caution": "The crystal's structure or ground state is in some doubt; see the notes after the results.", "structure": {"cell": {"a": 4.588, "b": 11.802, "c": 12.535, "alpha": 79.53, "beta": 87.26, "gamma": 89.32}, "sites": [["C", "2i", -0.0294, 0.1831, 0.3586], ["C", "2i", 0.1115, 0.0891, 0.3156], ["C", "2i", 0.1131, 0.5915, 0.2852], ["C", "2i", 0.0927, 0.0783, 0.2063], ["C", "2i", 0.2333, 0.7451, 0.698], ["C", "2i", 0.1773, 0.6341, 0.1758], ["C", "2i", 0.2248, 0.9881, 0.1649], ["C", "2i", 0.2713, 0.0058, 0.3829], ["C", "2i", 0.2571, 0.497, 0.3407], ["C", "2i", 0.3613, 0.6516, 0.6511], ["C", "2i", 0.4618, 0.5158, 0.8254], ["C", "2i", 0.3838, 0.907, 0.2334], ["C", "2i", 0.4076, 0.9163, 0.342], ["C", "2i", 0.3943, 0.5808, 0.1215], ["C", "2i", 0.5316, 0.5585, 0.7157], ["H", "2i", 0.0837, 0.7398, 0.5243], ["H", "2i", 0.0628, 0.7087, 0.1343], ["H", "2i", 0.2141, 0.4676, 0.4269], ["H", "2i", 0.2862, 0.5539, 0.8678], ["H", "2i", 0.2074, 0.982, 0.0803], ["H", "2i", 0.2824, 0.0123, 0.4675], ["H", "2i", 0.5099, 0.7442, 0.8312], ["H", "2i", 0.4682, 0.1471, 0.6046], ["H", "2i", 0.5099, 0.1634, 0.798], ["H", "2i", 0.544, 0.3836, 0.9622], ["O", "2i", 0.0511, 0.1977, 0.4553], ["O", "2i", 0.2097, 0.8451, 0.9678], ["O", "2i", 0.1589, 0.2797, 0.0893], ["O", "2i", 0.323, 0.6478, 0.5536], ["N", "2i", 0.311, 0.7664, 0.7997], ["S", "2i", -0.0648, 0.1922, 0.1186], ["Cl", "2i", 0.1499, 0.339, 0.6459]], "relaxed_in": "r²SCAN+rVV10", "starting_structure": "a measured one from the Crystallography Open Database"}, "values": {"r²SCAN_gap_without_the_coupling_eV": 1.95, "r²SCAN_gap_with_the_coupling_eV": 1.95, "valence_top_at": "zone-boundary point k = (0.5, 0.5, 0.5)", "conduction_bottom_at": "zone-boundary point k = (0, 0, 0.5)", "valence_spin_splitting_meV": 0, "valence_spin_splitting_coefficient_α_eV_Å": 0, "conduction_spin_splitting_meV": 0, "conduction_spin_splitting_coefficient_α_eV_Å": 0}, "ground_state": {"method": "r²SCAN+rVV10", "program": "dft", "energy_above_hull_meV_per_atom": 291, "magnetic_order": "none"}, "notes_on_the_results": {"notes": ["Without the coupling, neither edge is a threefold level that lies clear of the other bands, so no split-off energy is given.", "The remaining notes are on the crystal's structure and ground state.", "The crystal's relaxation moved far from the starting structure.", "Its volume ends 7% smaller than in the measured structure from which it began. The calculation leaves out thermal and zero-point expansion.", "In our tests on crystals of molecules, so narrow a gap in r²SCAN+rVV10 was typically 25 to 40% narrower than HSE06's, which may itself be too narrow."]}, "run_times": {"this_property": ["r²SCAN single point, 2 runs (64 atoms): 16 s (72 k-points) and 17 s (16 k-points) on 16 vCPUs.", "r²SCAN single point with band energies, 2 runs (64 atoms, 16 k-points): 30 s (bands at 96 k-points) and 36 s (bands at 30 k-points) on 16 vCPUs.", "r²SCAN+SOC single point with band energies (64 atoms, 16 k-points, with a search for the band edges over many further k-points): 26 s on 16 vCPUs (AMD EPYC).", "Together these used 33 vCPU-minutes."]}}